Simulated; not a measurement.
{"formula": "AsP3", "space_group": "Cm", "property": "effective masses", "method": {"name": "r²SCAN+rVV10 without spin–orbit coupling or phonons, as the bare bands' conductivity masses, averaged over each edge's carriers at 300 K", "program": "The DFT code and BoltzTraP2 26.3.1"}, "notes": ["The layers lie in the bc plane.", "A carrier's mass is the harmonic mean over directions.", "The distance to the next band is the least at one k-point, among the states within 0.1 eV of the edge.", "Coordinates of k are in the reciprocal axes of the conventional cell."], "caution": "Some of these results are doubtful; see the notes after them.", "structure": {"cell": {"a": 10.798, "b": 3.388, "c": 4.524, "beta": 91.86}, "sites": [["As", "2a", 0, 0, 0], ["P", "2a", 0.209, 0, 0.1915], ["P", "2a", 0.5108, 0, 0.6492], ["P", "2a", 0.708, 0, 0.5155]], "relaxed_in": "r²SCAN+rVV10", "starting_structure": "a calculated one from the Alexandria database"}, "values": {"electron_mass_mₑ": 0.18, "electron_masses_by_direction_mₑ": {"at 2° from c": 0.099, "at 2° from the normal to the bc plane": 0.18, "along b": 1.7}, "electron_mass_within_layers_mₑ": 0.19, "electron_density_of_states_mass_mₑ": 0.32, "effective_density_of_conduction_states_at_300_K_per_cm3": 4.6e+18, "conduction_bottom_at": "zone-boundary point k = (1, 0, 0)", "distance_to_the_next_conduction_band_eV": 0.78, "hole_mass_mₑ": 0.21, "hole_masses_by_direction_mₑ": {"at 8° from c": 0.087, "at 8° from the normal to the bc plane": 0.5, "along b": 0.88}, "hole_mass_within_layers_mₑ": 0.16, "hole_density_of_states_mass_mₑ": 0.37, "effective_density_of_valence_states_at_300_K_per_cm3": 5.7e+18, "valence_top_at": "zone-boundary point k = (1, 0, 0)", "distance_to_the_next_valence_band_eV": 1.55}, "ground_state": {"method": "r²SCAN+rVV10", "program": "dft", "energy_above_hull_meV_per_atom": 29, "magnetic_order": "none"}, "notes_on_the_results": {"notes": ["The gap of these bands, 0.10 eV, is well under HSE06's with spin–orbit coupling, 0.44, so a light band's mass is probably too light.", "The remaining notes are on the crystal's structure and ground state.", "In r²SCAN+rVV10, a gap as narrow as this crystal's is often half the real one, or less."], "on_the_method": {"known_error": "These bands' gap is far from HSE06's, which our tests don't cover, and a light band's mass can then be off by a factor of two or more."}}, "run_times": {"this_property": ["r²SCAN+rVV10 single point with band energies, 5 runs (4 atoms, 270 k-points): from 12 s (bands at 181 k-points) to 14 s (bands at 320 k-points) on 4 vCPUs (AMD EPYC), summing to 65 s.", "BoltzTraP2, band interpolation and Boltzmann transport (4 atoms, 2 bands, 710 irreducible k-points): 12 s on 4 vCPUs (AMD EPYC).", "Together these used 5.1 vCPU-minutes."]}}